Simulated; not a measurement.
{"formula": "AuSi", "space_group": "C2/m", "property": "plasma frequency and Fermi velocity", "method": {"name": "r²SCAN", "program": "The DFT code and BoltzTraP2 26.3.1", "known_error": "In our tests on 28 metals, its plasma frequencies missed the measured ones by 13% in the median and were mostly too high, most of all in the magnets Fe and FeSn, at 1.7 and 2.6 times the measured."}, "notes": ["BoltzTraP2 interpolated the bands from 728 irreducible k-points. The sums over the Fermi surface are at 300 K, without spin–orbit coupling. The plasma frequency is Drude's, unscreened. All electrons are taken to have one mean free path λ, which isn't calculated. Correlations that make electrons heavier are left out."], "values": {"plasma_frequency_eV": 2.2, "rms_fermi_velocity_1e5_m_per_s": 6.6, "resistivity_times_mean_free_path_1e-16_ohm_m2": 71.3, "lowest_plasma_frequency_eV": 1.45, "highest_plasma_frequency_eV": 2.72, "resistivity_times_mean_free_path_along_best_axis_1e-16_ohm_m2": 49.2, "resistivity_times_mean_free_path_along_worst_axis_1e-16_ohm_m2": 141}, "structure": {"cell": {"a": 7.151, "b": 4.702, "c": 4.847, "beta": 112.48}, "sites": [["Au", "4i", 0.2356, 0, 0.3294], ["Si", "4i", 0.3202, 0, 0.885]], "relaxed_in": "r²SCAN", "starting_structure": "a calculated one from the Alexandria database"}, "ground_state": {"method": "r²SCAN", "program": "dft", "energy_above_hull_meV_per_atom": 0, "magnetic_order": "none"}, "notes_on_the_results": {"notes": ["The plasma frequency is 2.72 eV at 11° from c, 2.23 along b and 1.45 at 11° from the normal to the bc plane, with a root mean square of 2.20. On their own k-mesh, these sums have 0.080 states per eV and atom at the Fermi level.", "The resistivity times λ is 49.2 × 10⁻¹⁶ Ω m² at 11° from c, 68.1 along b and 141 at 11° from the normal to the bc plane, with a harmonic mean of 71.3."]}, "run_times": {"this_property": ["r²SCAN single point with band energies, 2 runs (4 atoms, 567 k-points): 11 s (bands at 270 k-points) and 13 s (bands at 320 k-points) on 4 vCPUs (Intel Xeon).", "r²SCAN single point with band energies (4 atoms, 567 k-points, bands at 728 k-points): 6 s on 16 vCPUs (AMD EPYC).", "BoltzTraP2, band interpolation and Boltzmann transport, 2 runs (4 atoms, 4 bands): 8 s (270 irreducible k-points) and 8 s (728 irreducible k-points) on 4 vCPUs (AMD EPYC).", "Together these used 4.3 vCPU-minutes."]}}